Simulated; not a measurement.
{"material": "amorphous Ge₂₇S₅₉Se₁₄", "family": "selector and phase-change alloys", "design": {"base": "S", "second": "Se", "second_percent": 14, "third": "Ge", "third_percent": 27, "fourth": null, "fourth_percent": 0}, "nominal_atomic_percent": {"Ge": 27.0, "S": 59.0, "Se": 14.0}, "method": "One cell of this glass, which learned potentials quenched from the melt and DFT then relaxed. One cell's values scatter about the glass's. The melts were cooled under a load, which was chosen to bring six trial glasses near their measured densities. So fast a quench leaves more disorder than a real glass has, and the composition may really crystallise or unmix. VASP then calculated the cells in r²SCAN+rVV10 at one k-point, without spin. A cell counts as relaxed if no force is over 0.15 eV/Å. A learned potential proposes how the ions follow a strain or a field, and directions in which it slides are pinned. That can leave one cell's modulus a fifth too high. The moduli are Voigt's averages, an upper bound. Neighbours are counted within 0.4 Å of the sum of their covalent radii but not across four-membered rings, and their means are over the atoms. The mean bond length averages each kind of bond's median. The formation energy is from the elements' crystals and molecules, whose runs had their own cutoff and k-meshes, with no correction. The electrons' responses are plain r²SCAN's. The spectrum is of independent electrons on a finer mesh, with the empty bands raised by HSE06's shift. Tauc's line is fitted where α is 100,000 to 400,000 per cm. The index is at 1550 nm, from that spectrum alone. The index leaves out the defects' absorption, below the Tauc gap or under 0.25 eV in r²SCAN. A nearly gapless cell's index can be a fifth from the others'.", "check_against_measurements": {"summary": "Against measurements on chalcogenide films and glasses, this method's mean error, and its root-mean-square error in a change, were: density 3% low and 4% (32 cases, and 1 with no value); Young's modulus 14% low and 20% (32 cases); index 7% high and 11% (18 cases); dielectric constant κ 4% high and 24% (8 cases, and 2 with no value); Tauc gap 22% low and 29% (27 cases). Over amorphous materials of all sorts, they were 1% high and 2% for 50 bond lengths, and 1% high and 13% for 53 coordination numbers. Between like materials the Tauc gap did no better than predicting no change. There were too few cases to judge dielectric constant κ. No formation energy or thermal conductivity was compared.", "properties": {"density": {"bar": "met", "least_change_taken_as_resolved": "10%"}, "Young's modulus": {"bar": "missed, with an error in a change of 20%, against a bar of 13% and 44% for predicting no change", "least_change_taken_as_resolved": "22%"}, "refractive index": {"bar": "missed, with an error in a change of 11%, against a bar of 3.5% and 22% for predicting no change", "least_change_taken_as_resolved": "13%"}, "mean bond length": {"bar": "missed, with an error in a change of 2.7% among films, against a bar of 2% and 22% for predicting no change", "least_change_taken_as_resolved": "4%"}, "mean coordination number": {"bar": "missed, with an error in a change of 13% (15% among films), against a bar of 10% and 69% for predicting no change", "least_change_taken_as_resolved": "17%"}}, "failed": {"Tauc gap, between like materials": "an error in a change of 29%, against a bar of 9% and 24% for predicting no change"}}, "atoms_in_the_cell": {"Ge": 27, "S": 59, "Se": 14}, "density_g_per_cm3": 2.837, "youngs_modulus_gpa": 11.628, "mean_coordination": 2.54, "mean_bond_length_angstrom": 2.239, "formation_energy_ev_per_atom": -0.218, "bulk_modulus_gpa": 9.535, "shear_modulus_gpa": 4.483, "failures": [], "structure_from_the_learned_potential": {"cubic_cell_side_angstrom": 14.231, "positions_angstrom": {"Ge": [[12.873, 9.765, 4.48], [2.573, 4.805, 10.934], [13.633, 2.111, 13.663], [5.508, 1.706, 7.92], [13.887, 9.093, 7.796], [1.935, 12.653, 3.469], [4.532, 2.108, 11.317], [9.241, 9.742, 3.306], [10.781, 3.57, 5.429], [13.861, 2.978, 6.801], [4.321, 4.685, 14.074], [5.604, 7.445, 2.007], [8.063, 2.919, 6.261], [1.213, 10.384, 10.62], [0.231, 10.838, 1.165], [2.27, 7.308, 9.508], [10.339, 6.747, 13.419], [4.976, 13.264, 9.903], [10.314, 1.413, 13.822], [13.055, 6.445, 5.757], [2.973, 9.551, 2.432], [1.603, 1.052, 4.757], [1.797, 3.446, 1.835], [11.732, 0.89, 10.986], [8.151, 7.807, 8.329], [13.321, 5.507, 14.185], [7.035, 7.801, 5.146]], "S": [[3.728, 7.616, 3.187], [6.146, 2.599, 9.852], [7.412, 9.917, 4.602], [0.431, 5.046, 6.448], [0.106, 13.746, 4.14], [1.842, 12.417, 1.255], [7.401, 6.389, 11.576], [13.437, 9.837, 9.852], [7.295, 0.473, 0.811], [5.622, 6.492, 0.008], [9.2, 9.533, 11.164], [13.582, 4.025, 12.569], [3.959, 3.976, 1.909], [5.536, 3.136, 13.023], [7.196, 13.01, 9.948], [7.264, 12.112, 11.803], [2.332, 10.626, 4.3], [2.481, 2.618, 10.662], [0.757, 5.755, 10.074], [2.483, 5.399, 13.089], [2.251, 11.656, 9.093], [7.251, 10.086, 11.519], [8.594, 5.434, 12.907], [4.687, 3.192, 6.47], [10.432, 2.464, 11.866], [1.2, 8.874, 1.229], [9.794, 3.697, 7.431], [12.929, 3.039, 8.84], [9.063, 2.761, 4.267], [7.341, 0.932, 6.903], [5.262, 7.789, 6.515], [12.414, 2.067, 5.379], [10.711, 9.519, 4.971], [12.035, 1.865, 0.96], [9.875, 8.764, 0.089], [10.521, 13.422, 13.384], [7.267, 14.202, 2.781], [6.896, 6.341, 3.468], [12.005, 1.156, 8.803], [13.422, 11.232, 13.47], [12.819, 11.069, 2.658], [13.698, 0.657, 11.998], [9.022, 8.0, 1.836], [10.517, 13.273, 11.336], [4.114, 0.029, 8.11], [3.438, 14.162, 4.154], [2.521, 8.727, 11.221], [4.194, 11.204, 9.623], [12.286, 7.546, 7.543], [8.469, 2.155, 0.65], [1.36, 1.564, 6.931], [8.704, 6.953, 6.351], [6.37, 4.378, 6.541], [11.229, 5.444, 0.743], [1.455, 3.107, 3.999], [4.316, 14.174, 11.832], [14.033, 7.856, 4.288], [6.372, 9.441, 1.365], [6.146, 8.833, 8.05]], "Se": [[0.464, 5.412, 1.854], [1.862, 8.29, 7.41], [9.352, 11.552, 1.785], [0.948, 11.966, 12.343], [13.563, 7.616, 13.126], [9.556, 9.631, 8.992], [11.37, 5.581, 4.374], [4.513, 10.612, 0.969], [13.6, 10.979, 6.39], [9.31, 13.425, 3.171], [1.527, 1.642, 0.374], [4.211, 5.955, 9.656], [11.818, 7.133, 11.628], [8.291, 5.81, 9.612]]}}, "structure_relaxed_by_dft": {"cubic_cell_side_angstrom": 14.265, "positions_angstrom": {"Ge": [[12.928, 9.77, 4.508], [2.538, 4.824, 10.985], [13.642, 2.116, 13.664], [5.511, 1.699, 7.938], [13.956, 9.11, 7.823], [1.936, 12.649, 3.467], [4.519, 2.128, 11.334], [9.305, 9.776, 3.318], [10.811, 3.594, 5.461], [13.92, 3.001, 6.806], [4.309, 4.722, 14.095], [5.639, 7.46, 2.011], [8.072, 2.921, 6.271], [1.222, 10.404, 10.678], [0.238, 10.835, 1.177], [2.276, 7.33, 9.564], [10.341, 6.815, 13.445], [5.0, 13.297, 9.965], [10.308, 1.418, 13.805], [13.106, 6.468, 5.78], [2.996, 9.542, 2.435], [1.627, 1.034, 4.766], [1.766, 3.43, 1.823], [11.752, 0.906, 10.965], [8.152, 7.821, 8.353], [13.311, 5.513, 14.204], [7.076, 7.842, 5.155]], "S": [[3.748, 7.597, 3.182], [6.127, 2.638, 9.862], [7.476, 9.965, 4.614], [0.457, 5.072, 6.471], [0.114, 13.773, 4.139], [1.855, 12.413, 1.246], [7.347, 6.369, 11.618], [13.488, 9.834, 9.884], [7.297, 0.473, 0.806], [5.678, 6.478, 0.017], [9.186, 9.516, 11.178], [13.594, 4.037, 12.576], [3.922, 4.01, 1.892], [5.529, 3.187, 13.021], [7.233, 13.098, 10.012], [7.297, 12.139, 11.837], [2.365, 10.627, 4.31], [2.451, 2.633, 10.712], [0.735, 5.785, 10.099], [2.451, 5.436, 13.141], [2.28, 11.699, 9.174], [7.253, 10.123, 11.499], [8.626, 5.467, 12.904], [4.688, 3.169, 6.475], [10.457, 2.492, 11.861], [1.207, 8.862, 1.254], [9.804, 3.713, 7.452], [12.938, 3.08, 8.83], [9.115, 2.762, 4.278], [7.369, 0.93, 6.94], [5.295, 7.84, 6.523], [12.472, 2.107, 5.369], [10.758, 9.591, 5.019], [12.043, 1.836, 0.925], [9.919, 8.82, 0.126], [10.565, 13.467, 13.361], [7.355, 14.23, 2.782], [6.939, 6.366, 3.483], [11.988, 1.219, 8.772], [13.416, 11.234, 13.534], [12.889, 11.099, 2.705], [13.731, 0.701, 11.953], [9.118, 8.018, 1.882], [10.531, 13.314, 11.315], [4.127, 0.005, 8.153], [3.451, 14.144, 4.172], [2.524, 8.737, 11.295], [4.213, 11.227, 9.717], [12.349, 7.563, 7.578], [8.432, 2.16, 0.559], [1.379, 1.571, 6.949], [8.728, 6.963, 6.373], [6.364, 4.368, 6.553], [11.208, 5.453, 0.717], [1.591, 3.104, 4.028], [4.329, 14.233, 11.885], [14.088, 7.858, 4.294], [6.391, 9.466, 1.39], [6.172, 8.891, 8.055]], "Se": [[0.268, 5.257, 1.933], [1.912, 8.333, 7.468], [9.455, 11.579, 1.782], [0.852, 12.005, 12.365], [13.61, 7.63, 13.172], [9.584, 9.627, 9.0], [11.389, 5.619, 4.425], [4.497, 10.543, 0.903], [13.687, 10.988, 6.415], [9.401, 13.476, 3.144], [1.496, 1.628, 0.361], [4.207, 5.956, 9.714], [11.846, 7.195, 11.672], [8.211, 5.822, 9.628]]}}, "run_times": ["melt and quench on a learned NEP in LAMMPS, and an anneal on PET-MAD-S 1.6, 6 runs (100 atoms): 1,205 to 1,343 s each on 4 vCPUs (AMD EPYC).", "r²SCAN+rVV10 relaxation in VASP, 6 runs (100 atoms): 263 to 1,731 s each on 16 vCPUs (AMD EPYC, Intel Xeon).", "r²SCAN response to a field in VASP, 4 runs (100 atoms): 2,112 to 3,272 s each on 16 vCPUs (AMD EPYC).", "r²SCAN+rVV10 elastic constants in VASP, 5 runs (100 atoms): 707 to 1,557 s each on 16 vCPUs (AMD EPYC, Intel Xeon).", "HSE06 levels in VASP, 4 runs (100 atoms): 128 to 263 s each on 16 vCPUs (AMD EPYC, Intel Xeon).", "r²SCAN optical spectrum in VASP, 4 runs (100 atoms): 347 to 704 s each on 16 vCPUs (AMD EPYC, Intel Xeon).", "r²SCAN+rVV10 force constants in VASP, 3 runs (100 atoms): 536 to 786 s each on 16 vCPUs (AMD EPYC, Intel Xeon).", "r²SCAN+rVV10 elastic constants in VASP, with no result: 919 s on 16 vCPUs (AMD EPYC)."]}